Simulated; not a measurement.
{"formula": "Mg4Mo3O12", "space_group": "Pnma", "property": "vacancy", "of": {"defect": "O vacancy", "site": ["O", "8d", 0.0229, 0.6245, 0.2764], "charge": 0}, "method": {"name": "r²SCAN+U (U = 2.7 eV on Mo) supercell, relaxed in a fixed cell", "program": "dft", "known_error": ""}, "notes": ["It is in an antiferromagnetic supercell of 152 atoms that repeats every 10.3 Å.", "With a U, the energy of elemental O has a shift that is fitted to measured formation enthalpies.", "In the compound the chemical potential of O is at most its element's, and wherever it is lower, the vacancy costs less by as much.", "Only the neutral defect was calculated, though in a crystal with a gap a charged one may cost less.", "An element's sites are numbered in the order in which the structure lists them.", "The remaining notes are on the crystal's structure and ground state.", "The gap in r²SCAN+U may be too narrow, but a U on Mo or W can also open a gap in a crystal that is really a metal.", "r²SCAN+U can choose the wrong magnetic order, or give one to a crystal that really has none.", "A U can give moments to a compound with one d electron that really has none, as it does the metal SrVO₃, and VO₂, whose ions really pair."], "values": {"formation_energy_with_its_atom_put_in_its_element_eV": 4.45, "element_as": "O₂'s fitted energy", "change_of_net_moment_muB": 0.0}, "structure": {"cell": {"a": 5.145, "b": 10.599, "c": 17.074}, "sites": [["Mg", "4c", 0.0766, 0.25, 0.2495], ["Mg", "4c", 0.2775, 0.25, 0.6969], ["Mg", "8d", 0.2379, 0.0709, 0.5264], ["Mo", "4c", 0.2736, 0.25, 0.0548], ["Mo", "8d", 0.2163, 0.0343, 0.8329], ["O", "4c", 0.0611, 0.25, 0.5052], ["O", "4c", 0.3356, 0.25, 0.156], ["O", "8d", 0.0229, 0.6245, 0.2764], ["O", "8d", 0.0434, 0.623, 0.1201], ["O", "8d", 0.0815, 0.1154, 0.0362], ["O", "8d", 0.0838, 0.0045, 0.4227], ["O", "8d", 0.1757, 0.6215, 0.7916]], "relaxed_in": "r²SCAN+U (U = 2.7 eV on Mo)", "starting_structure": "a calculated one from the Materials Project"}, "ground_state": {"method": "r²SCAN+U", "program": "dft", "energy_above_hull_meV_per_atom": 58, "magnetic_order": "antiferromagnetic"}, "notes_on_the_results": {"notes": ["Of the sites that DFT relaxed, the cheapest is O3.", "Relaxing moves the nearest atoms: 1 Mo by 0.23 Å outwards; 2 Mg by 0.07 to 0.18 Å outwards. The distances that shorten by 0.4 Å or more, to under 3.6 Å, are 1 Mo–O from 3.14 to 2.67 Å, 1 Mo–O from 3.98 to 3.34 Å, 1 Mg–O from 3.86 to 3.46 Å, 1 O–O from 3.81 to 3.24 Å and 1 O–O from 4.18 to 3.53 Å. One further O atom moves by 0.8 Å.", "The crystal's gap in r²SCAN+U is 1.24 eV, and the vacancy leaves no level deep in it, and no free electrons or holes. Its filled levels lie in the valence band or near it, so any electrons that it frees lie that low, which doesn't rule out a deep donor.", "Taken as a simple anion's, the vacancy frees two electrons. A U can hold them on single atoms, so relaxations were started with them on chosen atoms, and with none chosen. In the lowest, they go mainly to 1 Mo at 1.9 Å and 1 Mo at 5.6 Å from the empty site. The moment within those atoms' spheres is 0.4 to 0.8 μB, against 0.0 to 0.5 in the crystal. Of the four starts, one ended in that state. The start on 1 Mo at 1.9 Å ended with them on 1 Mo at 1.9 Å, 0.23 eV higher, and with a net moment of 2.0 μB in the cell against the lowest's 0.0. The start on 1 Mo at 1.9 Å and 1 Mo at 2.4 Å ended with them on 1 Mo at 1.9 Å and 1 Mo at 2.4 Å, 0.21 eV higher, and with a net moment of 2.0 μB in the cell against the lowest's 0.0. The start on 1 Mo at 2.4 Å and 1 Mo at 4.0 Å ended with them on 1 Mo at 1.9 Å and 1 Mo at 2.4 Å, 0.21 eV higher, and with a net moment of 2.0 μB in the cell against the lowest's 0.0. Other placements may be lower.", "A learned potential (PET-OMat) gave DFT its first guesses, and found no other low minimum by pushing the atoms around this vacancy. Also relaxed: O4, 0.28 eV higher (its largest move is Mo's 0.33 Å); O6, 0.45 eV higher (its largest move is Mo's 0.53 Å and its shortest new contact is Mo–Mo at 3.37 Å); O5, 0.53 eV higher (its largest move is Mo's 0.33 Å); O7, 0.57 eV higher; O2, 0.64 eV higher; O1, 1.07 eV higher."]}, "run_times": {"this_property": ["Choice of a supercell: 1 s on 16 vCPUs (Intel Xeon).", "The learned potential PET-OMat, relaxations of a supercell with a vacancy (151 atoms, 7 defect positions): 6.6 min on 16 vCPUs (AMD EPYC).", "r²SCAN+U relaxation in a fixed cell, 29 runs (4 k-points, spin-polarised): from 3.8 min (151 atoms, 9 steps) to 20 min (151 atoms, 19 steps) on 16 vCPUs, summing to 4.1 h.", "r²SCAN+U relaxation in a fixed cell, 9 runs (151 atoms, 4 k-points, spin-polarised): from 14 s (8 steps) to 23 s (12 steps) on one H100 GPU, summing to 2.6 min.", "r²SCAN+U single point, 2 runs (76 atoms, spin-polarised): 2.2 min (8 k-points) and 3.3 min (16 k-points) on 4 vCPUs.", "r²SCAN+U single point (151 atoms, 8 k-points, spin-polarised): 9.5 min on 16 vCPUs (Intel Xeon).", "Together these used 71 vCPU-hours and 2.6 min of an H100.", "Its runs, timed or not, include those on the perfect crystal, but not any shared ones behind its element's energy."]}}